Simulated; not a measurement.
{"property": "core-level binding energies and their shifts (XPS)", "surface": "bare Si(100), with buckled dimers (p(2×2))", "species": "InCl3 (indium trichloride), after a reaction on the surface. It is split into In (bonded to the surface's Si) and 3 × Cl (bonded to the surface's Si). Within the adsorbate 3 In–Cl bonds opened.", "structure_from": "r²SCAN+rVV10 in our DFT code relaxed it, after a search with a learned potential. That search was for the whole adsorbate and met this product on the way, so other products may lie lower, and the barrier to it wasn't calculated. In that functional it lies at -4.73 eV from the clean slab and the free adsorbate.", "series": ["Core levels of the products of the adsorption of the compounds MCl3 on bare Si(100), with buckled dimers (p(2×2)), changing the central atom M", "Core levels of the products of the adsorption of InCl3 on Si(100), changing how the surface is ended"], "slab": "The slab was cut from the bulk crystal, with 7 atomic layers and an H-capped back. The lowest 2 layers and their H are held. Here its cell has 56 Si, 16 H, In and 3 Cl in all, on 1.18 nm², which makes 0.85 of the added species per nm². The p(2×2) buckling stands in for the real face's closely related c(4×2).", "definition": "A binding energy is the energy that takes one electron out of that atom's core shell, with the other electrons relaxed and the nuclei held, as in the main line of an X-ray photoelectron spectrum (XPS). It counts from the clean face's vacuum level, with the substrate's own lines held where they are on the clean face, as spectra are aligned in practice. A measured spectrum counts from the sample's Fermi level, and so lies several eV lower, so it's the distances between the lines here, the substrate's included, that compare with one. A shift is this line less the other, so that a positive one is a higher binding energy. Its initial-state part is the change in the depth of the shell's Kohn–Sham level without a hole, and its final-state part is the rest, which is negative where the hole is better screened. Satellites, multiplets and vibrations are left out.", "method": "Plane-wave PAW DFT in VASP 6.6.1, in r²SCAN, HSE06 and PBEsol, all on that one structure, with a cutoff of 450 eV, real-space projectors, Gaussian smearing of 0.05 eV, a shifted 2×2 mesh, and the Coulomb kernel cut off across the vacuum. The PAW files are Si_GW, H, In_d and Cl_GW. Each energy is the difference of two self-consistent total energies, with and without the hole (ΔSCF). The hole is spherical and has no spin, and the rest of the core is frozen. The runs have no spin. The electron leaves the slab. Our own classical correction turns the thin slab, with a hole in every cell, into a thick solid with one hole. It treats the hole as a charge in a layered dielectric (after Komsa and Pasquarello, Phys. Rev. Lett. 110, 095505, 2013), whose permittivity is the slab's own answer to a field in r²SCAN. With a hole the bands' fillings are held, with few or no empty bands, so VASP's warnings of too few bands and of their order are expected. The energy is minimised until a step gains under 3 meV, or for at most 16 steps (twice, if those still gain over 30), in PBEsol from the ground state's orbitals, and then in each other functional from the last one's. That aims at the state which grows out of the ground state, though where the hole pulls an empty level down, electrons can drift into it. HSE06 took one point of that mesh, plus r²SCAN's change from there to the whole mesh. Charges are Bader's, from critic2, and count the hole's own. They're only a rough guide to a shift, since a hole makes its atom's basin swell, and the border between two atoms of one element moves easily. So a species' gain of Bader electrons overstates what the hole draws from the slab, most of all where its atom is bonded to the surface. A bond here is a distance within about 0.4 Å of the sum of two covalent radii.", "scale": "The calculation gives only differences, so each functional is made to match one measured line of each element, which no shift depends on: In 3d5/2 at 443.9 eV from the Fermi level in indium (as given by the X-Ray Data Booklet), with HSE06 made to match r²SCAN on InMe3 gas instead; Cl 2p3/2 at 207.39 eV in HCl gas (as given by Beach, 1985); Si 2p3/2 at 107.1 eV in SiH4 gas (our estimate from the 107.3 eV that Ozaki et al., 2016 give for Si 2p, which we take for the doublet's centre). ", "known_errors": "Our lab check was on bare and ended faces of Si, Ge, diamond and SiC, small organic molecules on Si and Ge, and bare III–V faces. r²SCAN missed 31 measured shifts between two lines of one element in one sample by 0.12 eV on average, or 25% of their mean size (HSE06 by 0.12 eV and PBEsol by 0.14 eV), and by 0.6 at most, and had the right sign in 24 of the 25 of 0.2 eV or more. It missed 6 distances between lines of unlike elements by 0.17 eV on average, or 0.06% (HSE06 by 0.16 eV and PBEsol by 0.24 eV), and by 0.3 at most. In a change of those from one species or surface to another it missed by 0.23 eV, or 25% of the changes' mean size. That met our own marks. It had no case like this one, with such a species on this sort of substrate, so these values' errors may be larger. The scale of In is set in a metallic crystal, and carries over to other materials less well. On such scales r²SCAN's binding energies of gases were off from measurements by -0.1 to +0.1 eV for Sn, -1.2 to -0.3 eV for Ti, -1.1 to -0.3 eV for Cr, +0.3 to +0.4 eV for Fe and +0.2 to +0.9 eV for Co (at most 0.3%), and no other element was tested. A distance between such a line and another element's has that error too, and shifts between like compounds should be surer. On the molecules by which we chose the PAW files, r²SCAN's shifts differed on average from those of all-electron PySCF, whose whole core relaxes, by 0.04 eV for In (2%; 3 molecules; 0.08 eV in the final-state part alone), 0.09 eV for Cl (3%; 7 molecules; 0.03 eV in the final-state part alone) and 0.18 eV for Si (7%; 6 molecules; 0.11 eV in the final-state part alone). In tests on a few insulators and semiconductors, a line moved by 0.03 eV on average and 0.16 at most with the holes twice as far apart, at the same coverage (21 holes, in PBEsol); by 0.03 eV on average and 0.10 at most with a thicker slab (9 holes, in PBEsol); by 0.01 eV on average and 0.08 at most with a finer k-mesh (15 holes, in PBEsol); by 0.03 eV on average and 0.13 at most with a cutoff of 600 eV and exact projectors (9 holes, in r²SCAN). No shift of a surface species from a free molecule was checked against measurements, and such a one also has the error of the face's vacuum level. The lines are for this coverage, and include the field of the species in the other cells. In three PBEsol tests outside metals, a quarter of the coverage moved a line by 0.14 to 0.37 eV, or 14 to 27% of the species' change to the vacuum level. A line also depends on its structure: bonds 0.02 Å shorter moved one molecule's Hf 4f by 0.22 eV.", "substrate": {"about": "Its own lines are of a hole on one atom near the clean slab's middle, which is only 4 Å under its outermost atoms, moved by their initial-state shifts to the mean of that element's atoms there.", "binding_energy_eV": {"Si 2p3/2": {"r²SCAN": 104.24, "HSE06": 104.29, "PBEsol": 104.34}}, "standard_deviation_of_those_atoms'_levels_in_r²SCAN_eV": {"Si": 0.17}, "electronic_permittivity_in_the_slab's_middle_in_r²SCAN": 12.8, "change_of_the_vacuum_level_from_the_clean_face's_in_r²SCAN_eV": -0.1}, "lines": [{"line": "In 3d5/2", "atom": "In1", "which_is": "In, bonded to 2 Si of the surface", "atoms_like_it_with_itself": 1, "bond_lengths_ang": {"surface Si": [2.69, 2.7]}, "height_over_the_clean_face's_outermost_heavy_atom_ang": 1.4, "doubt": "Its energy was slow to settle, probably as electrons drifted into a level that the hole pulls down. So every functional's value may include some or all of that transfer, and a measured line may be split, or lie higher. ", "binding_energy_eV": {"r²SCAN": 449.81, "HSE06": 449.93, "PBEsol": 449.66}, "shifts": [{"from": "free InCl3's In bonded to 3 Cl", "eV": {"r²SCAN": -3.48, "HSE06": -3.4, "PBEsol": -3.49}, "initial-state_part_in_r²SCAN_eV": -0.67, "final-state_part_in_r²SCAN_eV": -2.81}], "in_r²SCAN": {"bader_charge_without_and_with_the_hole_e": [0.51, 0.73], "species'_gain_of_bader_electrons_with_the_hole": 0.69, "correction_for_the_hole's_images_already_included_eV": 2.35}}, {"line": "Cl 2p3/2", "atom": "Cl2", "which_is": "Cl, bonded to Si of the surface", "atoms_like_it_with_itself": 1, "bond_lengths_ang": {"surface Si": [2.09]}, "height_over_the_clean_face's_outermost_heavy_atom_ang": 1.6, "binding_energy_eV": {"r²SCAN": 203.74, "HSE06": 203.67, "PBEsol": 203.69}, "shifts": [{"from": "free InCl3's Cl bonded to In", "eV": {"r²SCAN": -2.19, "HSE06": -2.26, "PBEsol": -2.27}, "initial-state_part_in_r²SCAN_eV": -0.39, "final-state_part_in_r²SCAN_eV": -1.8}], "in_r²SCAN": {"bader_charge_without_and_with_the_hole_e": [-0.77, -0.03], "species'_gain_of_bader_electrons_with_the_hole": 0.19, "correction_for_the_hole's_images_already_included_eV": 2.59}}, {"line": "Cl 2p3/2", "atom": "Cl3", "which_is": "Cl, bonded to Si of the surface", "atoms_like_it_with_itself": 2, "bond_lengths_ang": {"surface Si": [2.09]}, "height_over_the_clean_face's_outermost_heavy_atom_ang": 1.7, "binding_energy_eV": {"r²SCAN": 204.08, "HSE06": 204.03, "PBEsol": 204.0}, "shifts": [{"from": "free InCl3's Cl bonded to In", "eV": {"r²SCAN": -1.85, "HSE06": -1.89, "PBEsol": -1.96}, "initial-state_part_in_r²SCAN_eV": 0.0, "final-state_part_in_r²SCAN_eV": -1.85}], "in_r²SCAN": {"bader_charge_without_and_with_the_hole_e": [-0.77, -0.04], "species'_gain_of_bader_electrons_with_the_hole": 0.22, "range_of_the_like_atoms'_initial-state_shifts_from_this_one_eV": [0.0, 0.11], "correction_for_the_hole's_images_already_included_eV": 2.58}}, {"line": "Si 2p3/2", "atom": "Si4", "which_is": "surface Si bonded to 3 Si, and to Cl of the species", "atoms_like_it_with_itself": 3, "bond_lengths_ang": {"Si": [2.35, 2.36, 2.42], "species Cl": [2.09]}, "height_over_the_clean_face's_outermost_heavy_atom_ang": -0.3, "binding_energy_eV": {"r²SCAN": 105.18, "HSE06": 105.25, "PBEsol": 105.18}, "shifts": [{"from": "the substrate's own line", "eV": {"r²SCAN": 0.93, "HSE06": 0.95, "PBEsol": 0.84}, "initial-state_part_in_r²SCAN_eV": 0.78, "final-state_part_in_r²SCAN_eV": 0.15}], "in_r²SCAN": {"bader_charge_without_and_with_the_hole_e": [0.59, -0.51], "range_of_the_like_atoms'_initial-state_shifts_from_this_one_eV": [-0.3, 0.18], "correction_for_the_hole's_images_already_included_eV": 2.38}}, {"line": "Si 2p3/2", "atom": "Si5", "which_is": "surface Si bonded to 3 Si, and to In of the species", "atoms_like_it_with_itself": 2, "bond_lengths_ang": {"Si": [2.35, 2.36, 2.41], "species In": [2.7]}, "height_over_the_clean_face's_outermost_heavy_atom_ang": -0.4, "binding_energy_eV": {"r²SCAN": 104.31, "HSE06": 104.43, "PBEsol": 104.41}, "shifts": [{"from": "the substrate's own line", "eV": {"r²SCAN": 0.06, "HSE06": 0.13, "PBEsol": 0.06}, "initial-state_part_in_r²SCAN_eV": 0.32, "final-state_part_in_r²SCAN_eV": -0.26}], "in_r²SCAN": {"bader_charge_without_and_with_the_hole_e": [-0.19, -1.22], "correction_for_the_hole's_images_already_included_eV": 2.34}}], "agreement_of_the_functionals": {"shifts_whose_sign_they_agree_on": 4, "shifts_whose_sign_they_disagree_on": 0, "other_shifts_within_0.1_eV_of_zero_in_one_or_more": 1, "their_mean_span": "0.09 eV, or 5% of the shifts' mean size"}, "clean_face's_top_atoms'_binding_energies_in_r²SCAN_eV": ["Si bonded to 3 Si, 0.0 Å deep: 103.74", "Si bonded to 4 Si, 1.5 Å deep: 104.27", "Si bonded to 3 Si, 0.7 Å deep: 104.46"], "structure": {"about": "In Å, with z along the outward normal. The atoms with lines are numbered, and the rest of the species and the slab's nearest atoms follow.", "cell_ang": [[10.872, 0.0, 0.0], [0.0, 10.872, 0.0], [0.0, 0.0, 21.0]], "atoms": ["In1 0.00 0.00 0.00", "Cl2 6.51 -3.73 0.18", "Cl3 1.09 -3.77 0.21", "Si4 0.62 -3.37 -1.78", "Si5 1.61 1.10 -1.87", "Cl 3.75 -1.01 0.23", "Si 3.31 -0.60 -1.76", "Si 7.14 -4.44 -1.68", "Si -0.17 0.17 -3.09", "Si 2.45 -2.45 -2.94", "Si -0.40 -5.18 -2.89", "Si 2.61 2.97 -2.90", "Si -1.06 -1.63 -1.86", "Si 3.80 1.60 -4.42", "Si -1.58 -3.85 -4.41", "Si 1.17 -1.18 -4.47"]}, "run_times": ["the ground state of a slab in VASP, in PBEsol and then r²SCAN, with its answer to a field (76 atoms): 320 s on 16 vCPUs (AMD EPYC).", "the ground state of a slab in VASP, in PBEsol and then r²SCAN and then HSE06 (76 atoms): 346 s on 16 vCPUs (AMD EPYC).", "a core hole of a slab in VASP, in PBEsol and then r²SCAN, 5 runs (76 atoms): 170 to 378 s each on 16 vCPUs (AMD EPYC, Intel Xeon).", "a core hole of a slab in VASP, in PBEsol and then r²SCAN and then HSE06, 5 runs (76 atoms): 275 to 461 s each on 16 vCPUs (AMD EPYC, Intel Xeon)."]}